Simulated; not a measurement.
{"formula": "Y2Co5Ga4", "space_group": "Fmmm", "property": "relaxed structure and formation energy", "method": {"name": "r²SCAN", "program": "dft", "known_error": "On magnetic metals in our tests, it missed measured formation enthalpies by 0.08 eV per atom and volumes by 2% on average. Its competing phases and elements may have used any of our builds. Put on one zero, their energies agreed within 0.13 meV per atom in nine of ten, but about one magnetic run in fifty ended in another state."}, "notes": ["A learned potential took the relaxation's first steps, and DFT finished it. No distortion of lower symmetry was looked for, except any that an order of spins or orbitals brings, so the crystal may be unstable against one.", "The hull is built from a list of measured and predicted phases of these elements, in the same method. Most of those were relaxed by a learned potential and then loosely by DFT, which in a few left the potential's cell as it was.", "In our tests the cohesive energies of 22 transition metals missed by 0.4 eV per atom on average, and a compound carries its elements' errors in proportion.", "The states at the Fermi level are averaged over about 0.1 eV.", "A label such as Co1 counts that element's sites, in the structure's order.", "The formation energy is relative to hcp Y (ferromagnetic in r²SCAN, unlike the real metal; the moments lower that metal by about 40 meV per Y atom), ferromagnetic fcc Co (lower in r²SCAN than its usual form) and α-Ga.", "Our list of phases has no other structure of this formula, so none was compared.", "r²SCAN puts the magnetic metals Cr, Fe and Co too low in energy beside many of their compounds, so one that has been made can seem unstable, most of all where that element is among its competing phases. In our tests, the formation energies of CoSb, Co₂P, Zr₂Co, HfCo₂, FeGe, FeSi and Cr₃Si lay about 0.1 to 0.2 eV per atom above measured ones, but those of Pt's alloys with Cr or Fe (CrPt₃, FePt, FePt₃ and Fe₃Pt) lay about as far below.", "r²SCAN can give a metal moments that are too large, or that the real one lacks, and can choose the wrong order."], "caution": "Some of these results are doubtful; see the notes after them.", "structure": {"cell": {"a": 5.356, "b": 9.171, "c": 14.269}, "sites": [["Y", "8i", 0, 0, 0.3691], ["Co", "4a", 0, 0, 0], ["Co", "8e", 0.25, 0.25, 0], ["Co", "8f", 0.25, 0.25, 0.25], ["Ga", "16m", 0, 0.1526, 0.1316]], "relaxed_in": "r²SCAN", "before_relaxation": {"source": "a calculated one from the Alexandria database", "space_group": "Fmmm", "cell": {"a": 5.391, "b": 9.079, "c": 14.277}, "sites": [["Y", "8i", 0, 0, 0.3724], ["Co", "4a", 0, 0, 0], ["Co", "8e", 0.25, 0.25, 0], ["Co", "8f", 0.25, 0.25, 0.25], ["Ga", "16m", 0, 0.1579, 0.1303]]}}, "values": {"formation_energy_eV_per_atom": -0.277, "energy_above_hull_meV_per_atom": 145, "cohesive_energy_eV_per_atom": 4.21, "band_gap_eV": 0.0, "states_at_fermi_level_per_eV_per_atom": 0.43, "unenhanced_sommerfeld_coefficient_mJ_per_K2_per_mol_of_atoms": 1.01, "density_g_per_cm3": 7.12, "volume_Å3_per_atom": 15.93, "magnetic_order": "ferromagnetic", "kind_of_order_is_decided_in_this_method": false, "net_moment_μB_per_formula_unit": 4.83, "dimensions_of_bonding": 3, "is_polar": false, "nearest_neighbours_Å": {"Co–Ga": 2.33, "Y–Ga": 3.02}, "neighbours": {"Y": "8 Ga (4 at 3.02, 2 at 3.19 and 2 at 3.67 Å), 10 Co (4 at 3.15, 4 at 3.25 and 2 at 3.27 Å) and 1 Y at 3.74 Å", "Co1": "4 Ga at 2.34 Å, 4 Co at 2.66 Å and 4 Y at 3.27 Å [icosahedron]", "Co2": "4 Ga at 2.47 Å, 4 Co (2 at 2.66 and 2 at 2.68 Å) and 4 Y at 3.25 Å", "Co3": "4 Ga at 2.33 Å, 2 Co at 2.68 Å and 4 Y at 3.15 Å", "Ga": "5 Co (2 at 2.33, 1 at 2.34 and 2 at 2.47 Å), 1 Ga at 2.80 Å and 4 Y (2 at 3.02, 1 at 3.19 and 1 at 3.67 Å) [2 more Ga at 3.22 Å]"}, "lowest_mixture_of_other_formulas": [{"formula": "YGa2", "space_group": "P6/mmm", "share_of_atoms": 0.545, "formation_energy_eV_per_atom": -0.773, "structure_is_from": "the Materials Project"}, {"formula": "Co", "share_of_atoms": 0.455}], "energy_above_that_mixture_meV_per_atom": 145}, "notes_on_the_results": {"notes": ["The magnetic order is undecided, since the lowest states are too close to rank with confidence."]}, "run_times": {"relaxation_and_ground_state": ["The learned potential PET-OMat, first guess at the structure, which DFT may not use (11 atoms): 8 s on 4 vCPUs (Intel Xeon).", "r²SCAN single point, 9 runs (11 atoms): from 11 s (192 k-points, light settings) to 45 s (192 k-points, spin-polarised, light settings) on 4 vCPUs (AMD EPYC), summing to 3.8 min.", "r²SCAN single point, 13 runs (spin-polarised): from 16 s (22 atoms, 96 k-points, light settings) to 69 s (44 atoms, 64 k-points, light settings) on 16 vCPUs (AMD EPYC), summing to 7.0 min.", "r²SCAN relaxation, 5 runs (spin-polarised): from 25 s (11 atoms, 600 k-points, 4 steps) to 68 s (22 atoms, 120 k-points, 10 steps) on 16 vCPUs (AMD EPYC), summing to 3.5 min.", "r²SCAN single point with band energies (11 atoms, 600 k-points, bands at 213 k-points, spin-polarised): 40 s on 16 vCPUs (AMD EPYC).", "Together these used 3.2 vCPU-hours."]}}